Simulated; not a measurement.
{"formula": "PuHO", "space_group": "P4/nmm", "property": "magnetic ground state among collinear orders", "method": {"name": "r²SCAN", "program": "dft", "known_error": "On compounds of Ce, Yb and the actinides in our tests, it told rightly whether a magnet has a net moment or is an antiferromagnet in 29 of 41, and gave moments to 30 of 43 that have no magnetic order."}, "notes": ["The moments are spins alone, and a site's is that within a sphere whose radius is about 0.4 of its atom's shortest bond.", "The values with spin–orbit coupling rest on a further run, with no atom moved and the spins started along c. All the others leave it out. A small change in an actinide's spin doesn't show that the coupling matters little.", "A partly filled 5f shell has several states in r²SCAN, and a calculation can end in one that is up to 0.1 eV per atom above the lowest, with another gap and another ranking of the magnetic orders.", "The moments on plutonium are the spins alone, without the orbital moment, which opposes the spin and is usually as large or larger. The real moments on plutonium, and their order, may be quite different, or they may vanish. With five 5f electrons plutonium's real moment is about 1 μB at most, and with six it is zero, so a larger spin here doesn't mean a larger real moment.", "r²SCAN puts the filled 5f levels of plutonium too high and the empty ones too low, so the real gap may be much wider than r²SCAN's."], "caution": "Some of these results are doubtful; see the notes after them.", "structure": {"origin_choice": 2, "cell": {"a": 3.923, "c": 5.48}, "sites": [["Pu", "2c", 0.25, 0.25, 0.2267], ["O", "2a", 0.75, 0.25, 0], ["H", "2b", 0.75, 0.25, 0.5]], "relaxed_in": "r²SCAN", "starting_structure": "a calculated one, made by putting other elements into a structure from the Materials Project or the Crystallography Open Database and relaxing it with the learned potential PET-OMat"}, "values": {"magnetic_order": "antiferromagnetic", "kind_of_order_is_decided_in_this_method": true, "net_moment_μB_per_formula_unit": 0.0, "site_moments_μB": {"Pu": [4.28, -4.28]}, "with_spin_orbit": {"sizes_of_spin_moments_μB": {"Pu": 4.09}}, "without_it_on_the_same_k_points": {"sizes_of_spin_moments_μB": {"Pu": 4.28}}, "list_of_orders_from_another_structure_or_filling": [{"order": "the ground state's order (spins opposed in half of the Pu–Pu pairs at 3.71 Å, half at 3.92 Å, half at 4.03 Å and all at 5.40 Å)", "energy_meV_per_magnetic_atom": -67}, {"order": "spins opposed in half of the Pu–Pu pairs at 3.71 Å, half at 3.92 Å, half at 4.03 Å and none at 5.40 Å", "energy_meV_per_magnetic_atom": -57}, {"order": "parallel spins", "energy_meV_per_magnetic_atom": 0}, {"order": "spins opposed in half of the Pu–Pu pairs at 3.71 Å, all at 3.92 Å, half at 4.03 Å and none at 5.40 Å", "energy_meV_per_magnetic_atom": 36}, {"order": "spins opposed in all of the Pu–Pu pairs at 3.71 Å, none at 3.92 Å, none at 4.03 Å and all at 5.40 Å", "energy_meV_per_magnetic_atom": 64}]}, "ground_state": {"method": "r²SCAN", "program": "dft", "energy_above_hull_meV_per_atom": 29}, "notes_on_the_results": {"notes": ["By their coarse meshes of k-points, the list's energies can be several meV off.", "The crystal lies 29 meV per atom above another structure of this formula, one from Alexandria in space group F-43m.", "Spins are opposed in half of the Pu–Pu pairs at 3.72 Å and in half at 3.92 Å. The spins form alternating (101) layers, 3.2 Å apart.", "This is the lowest state found from eight collinear starts. The list's distances and energies, per Pu, are from rougher runs with fewer k-points, on the structure to which parallel spins first relaxed. With the two compared states relaxed and with the full k-points, this state lies 10.0 meV per Pu below parallel spins. The list leaves out further states, from +38 up. In the list, the states at 0, +36 and +64 are metals.", "Parallel spins gain 63 meV per Pu by a distortion that changes the crystal's symmetry, to which an opposed order led, and the comparison allows for that. Much of that gain may come from another filling of the f orbitals, and not from the atoms' moves.", "In its magnetic order, a distortion strains the crystal by up to 0.8% and shifts atoms by up to 0.03 Å, which is averaged out in the structure that is given.", "The list is from before parallel spins gained 63 meV per Pu, so its differences hold much of that gain, and aren't couplings of the spins."]}}